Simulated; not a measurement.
{"material": "amorphous Ho₀.₈Zr₀.₂O₁.₃₇N₀.₁₅ on GaN", "family": "amorphous insulators on GaN and silicon carbide", "design": {"channel": "GaN", "host": "Ho", "guest": "Zr", "share": 0.2, "nitrogen": 0.1}, "what": "one periodic stack of amorphous Ho₀.₈Zr₀.₂O₁.₃₇N₀.₁₅ and GaN(0001), with two interfaces", "formula": "Ga120Ho33Zr8H18N127O64", "method": "Quenched from the melt with the learned potential PET-MAD, and partly relaxed in r²SCAN (our DFT code) with the channel's inner planes held. The barriers use this stack's line-up, HSE06 edges for the channel, and dielectric-dependent PBE0 edges for the vibrating glass. The channel is two mirrored halves, whose backs are capped with hydrogen and face each other across a gap.", "check_against_measurements": {"summary": "Barriers for holes were compared with 18 photoemission values from three groups, mostly of simple oxides on GaN. A change of insulator within one group's values was 0.63 eV off, against 1.03 eV for predicting no change, but among the metal oxides alone it was hardly better than predicting no change. Barriers for electrons failed the same check (1.6 eV off, no better than no change), and oxynitrides, the interface's own dipole and the other properties are unchecked.", "properties": {"barrier for holes": {"bar": "missed, with an error in a change of 0.63 eV, where 0.5 was allowed and predicting no change gives 1.03", "least_change_taken_as_resolved": "0.65 eV"}}, "failed": {"barrier for electrons": "an error in a change of 1.63 eV, against a bar of 0.50 and 1.60 for predicting no change"}}, "caveats": ["The learned potential treated Ho as Y. DFT has Ho with its 4f shell in the core, so the edges leave out any 4f levels.", "The hybrid's gaps of these glasses can miss those of real films by about 2 eV either way. Silica's is 9.9 eV against a measured 8.9 (Afanas'ev and Stesmans, 2000), and MgO's barriers on GaN are 2.3 eV for holes and 0.1 for electrons, against a measured 1.2 and 2.8 (Supardan and colleagues, 2019)."], "caution": "Some of these results are doubtful; see the notes after them.", "quench_ps": 13.8, "barriers_ev": {"electrons": 1.983, "holes": -0.36}, "r2scan_gap_at_one_k_point_ev": 1.353, "largest_force_left_ev_angstrom": 0.112, "structure_from_learned_potential": {"lattice_angstrom": [[9.567, 5.524, 0.0], [-9.567, 5.524, 0.0], [0.0, 0.0, 48.325]], "sites_fractional": [["Ga", 0.999, 0.5027, 0.5824], ["Ga", 0.1631, 0.8414, 0.5779], ["Ga", 0.9928, 0.0001, 0.5801], ["Ga", 0.1562, 0.3284, 0.582], ["Ga", 0.3312, 0.6669, 0.5725], ["Ga", 0.3302, 0.1698, 0.5791], ["Ga", 0.4992, 0.501, 0.5817], ["Ga", 0.6628, 0.8298, 0.5789], ["Ga", 0.4934, 0.0051, 0.5787], ["Ga", 0.6644, 0.3333, 0.5809], ["Ga", 0.8289, 0.6636, 0.5848], ["Ga", 0.8224, 0.1602, 0.5824], ["N", 0.1647, 0.6704, 0.5673], ["N", 0.3298, 0.0042, 0.5653], ["N", 0.1612, 0.1679, 0.567], ["N", 0.3268, 0.4962, 0.5682], ["N", 0.4966, 0.8361, 0.5664], ["N", 0.4988, 0.336, 0.5673], ["N", 0.6653, 0.6641, 0.5676], ["N", 0.8269, 0.9991, 0.567], ["N", 0.6643, 0.1673, 0.5669], ["N", 0.8329, 0.5018, 0.5685], ["N", 0.9897, 0.8302, 0.5676], ["N", 0.9918, 0.3315, 0.5691], ["Ga", 0.1641, 0.6666, 0.5259], ["Ga", 0.3333, 0.001, 0.5257], ["Ga", 0.1658, 0.1667, 0.5268], ["Ga", 0.3328, 0.4968, 0.5264], ["Ga", 0.5016, 0.8356, 0.5256], ["Ga", 0.5005, 0.3337, 0.527], ["Ga", 0.6675, 0.6658, 0.5273], ["Ga", 0.8331, 0.0008, 0.5268], ["Ga", 0.6677, 0.1678, 0.5268], ["Ga", 0.8331, 0.5009, 0.5278], ["Ga", 0.9965, 0.8322, 0.5271], ["Ga", 0.9984, 0.3328, 0.5279], ["N", 0.0, 0.5, 0.5136], ["N", 0.1667, 0.8333, 0.5136], ["N", 0.0, 0.0, 0.5136], ["N", 0.1667, 0.3333, 0.5136], ["N", 0.3333, 0.6667, 0.5136], ["N", 0.3333, 0.1667, 0.5136], ["N", 0.5, 0.5, 0.5136], ["N", 0.6667, 0.8333, 0.5136], ["N", 0.5, 0.0, 0.5136], ["N", 0.6667, 0.3333, 0.5136], ["N", 0.8333, 0.6667, 0.5136], ["N", 0.8333, 0.1667, 0.5136], ["Ga", 0.0, 0.5, 0.4731], ["Ga", 0.1667, 0.8333, 0.4731], ["Ga", 0.0, 0.0, 0.4731], ["Ga", 0.1667, 0.3333, 0.4731], ["Ga", 0.3333, 0.6667, 0.4731], ["Ga", 0.3333, 0.1667, 0.4731], ["Ga", 0.5, 0.5, 0.4731], ["Ga", 0.6667, 0.8333, 0.4731], ["Ga", 0.5, 0.0, 0.4731], ["Ga", 0.6667, 0.3333, 0.4731], ["Ga", 0.8333, 0.6667, 0.4731], ["Ga", 0.8333, 0.1667, 0.4731], ["N", 0.1667, 0.6667, 0.4599], ["N", 0.3333, 1.0, 0.4599], ["N", 0.1667, 0.1667, 0.4599], ["N", 0.3333, 0.5, 0.4599], ["N", 0.5, 0.8333, 0.4599], ["N", 0.5, 0.3333, 0.4599], ["N", 0.6667, 0.6667, 0.4599], ["N", 0.8333, 1.0, 0.4599], ["N", 0.6667, 0.1667, 0.4599], ["N", 0.8333, 0.5, 0.4599], ["N", 0.0, 0.8333, 0.4599], ["N", 1.0, 0.3333, 0.4599], ["Ga", 0.1667, 0.6667, 0.4194], ["Ga", 0.3333, 1.0, 0.4194], ["Ga", 0.1667, 0.1667, 0.4194], ["Ga", 0.3333, 0.5, 0.4194], ["Ga", 0.5, 0.8333, 0.4194], ["Ga", 0.5, 0.3333, 0.4194], ["Ga", 0.6667, 0.6667, 0.4194], ["Ga", 0.8333, 1.0, 0.4194], ["Ga", 0.6667, 0.1667, 0.4194], ["Ga", 0.8333, 0.5, 0.4194], ["Ga", 0.0, 0.8333, 0.4194], ["Ga", 1.0, 0.3333, 0.4194], ["N", 0.0, 0.5, 0.4061], ["N", 0.1667, 0.8333, 0.4061], ["N", 0.0, 0.0, 0.4061], ["N", 0.1667, 0.3333, 0.4061], ["N", 0.3333, 0.6667, 0.4061], ["N", 0.3333, 0.1667, 0.4061], ["N", 0.5, 0.5, 0.4061], ["N", 0.6667, 0.8333, 0.4061], ["N", 0.5, 0.0, 0.4061], ["N", 0.6667, 0.3333, 0.4061], ["N", 0.8333, 0.6667, 0.4061], ["N", 0.8333, 0.1667, 0.4061], ["Ga", 0.0, 0.5, 0.3656], ["Ga", 0.1667, 0.8333, 0.3656], ["Ga", 0.0, 0.0, 0.3656], ["Ga", 0.1667, 0.3333, 0.3656], ["Ga", 0.3333, 0.6667, 0.3656], ["Ga", 0.3333, 0.1667, 0.3656], ["Ga", 0.5, 0.5, 0.3656], ["Ga", 0.6667, 0.8333, 0.3656], ["Ga", 0.5, 0.0, 0.3656], ["Ga", 0.6667, 0.3333, 0.3656], ["Ga", 0.8333, 0.6667, 0.3656], ["Ga", 0.8333, 0.1667, 0.3656], ["N", 0.1667, 0.6667, 0.3524], ["N", 0.3333, 1.0, 0.3524], ["N", 0.1667, 0.1667, 0.3524], ["N", 0.3333, 0.5, 0.3524], ["N", 0.5, 0.8333, 0.3524], ["N", 0.5, 0.3333, 0.3524], ["N", 0.6667, 0.6667, 0.3524], ["N", 0.8333, 1.0, 0.3524], ["N", 0.6667, 0.1667, 0.3524], ["N", 0.8333, 0.5, 0.3524], ["N", 0.0, 0.8333, 0.3524], ["N", 1.0, 0.3333, 0.3524], ["H", 0.3333, 1.0, 0.3313], ["H", 0.1667, 0.1667, 0.3313], ["H", 0.3333, 0.5, 0.3313], ["H", 0.5, 0.8333, 0.3313], ["H", 0.6667, 0.6667, 0.3313], ["H", 0.6667, 0.1667, 0.3313], ["H", 0.8333, 0.5, 0.3313], ["H", 0.0, 0.8333, 0.3313], ["H", 1.0, 0.3333, 0.3313], ["Ga", 0.0011, 0.5076, 0.9956], ["Ga", 0.1797, 0.837, 0.9979], ["Ga", 0.999, 0.9936, 0.9997], ["Ga", 0.1679, 0.3345, 0.0064], ["Ga", 0.3307, 0.6606, 0.9991], ["Ga", 0.3365, 0.1742, 0.9976], ["Ga", 0.51, 0.5036, 0.9976], ["Ga", 0.6677, 0.8369, 0.9985], ["Ga", 0.4988, 0.9995, 0.0084], ["Ga", 0.6609, 0.3245, 0.9976], ["Ga", 0.8322, 0.6641, 0.0051], ["Ga", 0.8406, 0.1658, 0.9986], ["N", 0.1682, 0.6664, 0.013], ["N", 0.3354, 0.0087, 0.0143], ["N", 0.1654, 0.1643, 0.0128], ["N", 0.3391, 0.4991, 0.0132], ["N", 0.4973, 0.8295, 0.0133], ["N", 0.5019, 0.3333, 0.0129], ["N", 0.6712, 0.6749, 0.0141], ["N", 0.8356, 0.9992, 0.0132], ["N", 0.6725, 0.1648, 0.0133], ["N", 0.8282, 0.4934, 0.0121], ["N", 0.0063, 0.8293, 0.0128], ["N", 0.0014, 0.3391, 0.0124], ["Ga", 0.1664, 0.6663, 0.0529], ["Ga", 0.3312, 0.0011, 0.0546], ["Ga", 0.1669, 0.165, 0.054], ["Ga", 0.3359, 0.5014, 0.0541], ["Ga", 0.4998, 0.8306, 0.0544], ["Ga", 0.5003, 0.3333, 0.0529], ["Ga", 0.6663, 0.6675, 0.0542], ["Ga", 0.8333, 0.9997, 0.0533], ["Ga", 0.6696, 0.1689, 0.0543], ["Ga", 0.8329, 0.4978, 0.0534], ["Ga", 0.0019, 0.8335, 0.0538], ["Ga", 0.9988, 0.3348, 0.0536], ["N", 0.0, 0.5, 0.067], ["N", 0.1667, 0.8333, 0.067], ["N", 0.0, 0.0, 0.067], ["N", 0.1667, 0.3333, 0.067], ["N", 0.3333, 0.6667, 0.067], ["N", 0.3333, 0.1667, 0.067], ["N", 0.5, 0.5, 0.067], ["N", 0.6667, 0.8333, 0.067], ["N", 0.5, 0.0, 0.067], ["N", 0.6667, 0.3333, 0.067], ["N", 0.8333, 0.6667, 0.067], ["N", 0.8333, 0.1667, 0.067], ["Ga", 0.0, 0.5, 0.1075], ["Ga", 0.1667, 0.8333, 0.1075], ["Ga", 0.0, 0.0, 0.1075], ["Ga", 0.1667, 0.3333, 0.1075], ["Ga", 0.3333, 0.6667, 0.1075], ["Ga", 0.3333, 0.1667, 0.1075], ["Ga", 0.5, 0.5, 0.1075], ["Ga", 0.6667, 0.8333, 0.1075], ["Ga", 0.5, 0.0, 0.1075], ["Ga", 0.6667, 0.3333, 0.1075], ["Ga", 0.8333, 0.6667, 0.1075], ["Ga", 0.8333, 0.1667, 0.1075], ["N", 0.1667, 0.6667, 0.1207], ["N", 0.3333, 1.0, 0.1207], ["N", 0.1667, 0.1667, 0.1207], ["N", 0.3333, 0.5, 0.1207], ["N", 0.5, 0.8333, 0.1207], ["N", 0.5, 0.3333, 0.1207], ["N", 0.6667, 0.6667, 0.1207], ["N", 0.8333, 1.0, 0.1207], ["N", 0.6667, 0.1667, 0.1207], ["N", 0.8333, 0.5, 0.1207], ["N", 0.0, 0.8333, 0.1207], ["N", 1.0, 0.3333, 0.1207], ["Ga", 0.1667, 0.6667, 0.1612], ["Ga", 0.3333, 1.0, 0.1612], ["Ga", 0.1667, 0.1667, 0.1612], ["Ga", 0.3333, 0.5, 0.1612], ["Ga", 0.5, 0.8333, 0.1612], ["Ga", 0.5, 0.3333, 0.1612], ["Ga", 0.6667, 0.6667, 0.1612], ["Ga", 0.8333, 1.0, 0.1612], ["Ga", 0.6667, 0.1667, 0.1612], ["Ga", 0.8333, 0.5, 0.1612], ["Ga", 0.0, 0.8333, 0.1612], ["Ga", 1.0, 0.3333, 0.1612], ["N", 0.0, 0.5, 0.1745], ["N", 0.1667, 0.8333, 0.1745], ["N", 0.0, 0.0, 0.1745], ["N", 0.1667, 0.3333, 0.1745], ["N", 0.3333, 0.6667, 0.1745], ["N", 0.3333, 0.1667, 0.1745], ["N", 0.5, 0.5, 0.1745], ["N", 0.6667, 0.8333, 0.1745], ["N", 0.5, 0.0, 0.1745], ["N", 0.6667, 0.3333, 0.1745], ["N", 0.8333, 0.6667, 0.1745], ["N", 0.8333, 0.1667, 0.1745], ["Ga", 0.0, 0.5, 0.215], ["Ga", 0.1667, 0.8333, 0.215], ["Ga", 0.0, 0.0, 0.215], ["Ga", 0.1667, 0.3333, 0.215], ["Ga", 0.3333, 0.6667, 0.215], ["Ga", 0.3333, 0.1667, 0.215], ["Ga", 0.5, 0.5, 0.215], ["Ga", 0.6667, 0.8333, 0.215], ["Ga", 0.5, 0.0, 0.215], ["Ga", 0.6667, 0.3333, 0.215], ["Ga", 0.8333, 0.6667, 0.215], ["Ga", 0.8333, 0.1667, 0.215], ["N", 0.1667, 0.6667, 0.2282], ["N", 0.3333, 1.0, 0.2282], ["N", 0.1667, 0.1667, 0.2282], ["N", 0.3333, 0.5, 0.2282], ["N", 0.5, 0.8333, 0.2282], ["N", 0.5, 0.3333, 0.2282], ["N", 0.6667, 0.6667, 0.2282], ["N", 0.8333, 1.0, 0.2282], ["N", 0.6667, 0.1667, 0.2282], ["N", 0.8333, 0.5, 0.2282], ["N", 0.0, 0.8333, 0.2282], ["N", 1.0, 0.3333, 0.2282], ["H", 0.3333, 1.0, 0.2493], ["H", 0.1667, 0.1667, 0.2493], ["H", 0.3333, 0.5, 0.2493], ["H", 0.5, 0.8333, 0.2493], ["H", 0.6667, 0.6667, 0.2493], ["H", 0.6667, 0.1667, 0.2493], ["H", 0.8333, 0.5, 0.2493], ["H", 0.0, 0.8333, 0.2493], ["H", 1.0, 0.3333, 0.2493], ["O", 0.0248, 0.5355, 0.6198], ["N", 0.0677, 0.0362, 0.813], ["O", 0.4134, 0.8109, 0.7757], ["O", 0.1375, 0.3207, 0.6209], ["O", 0.5232, 0.1983, 0.8235], ["N", 0.596, 0.7563, 0.8459], ["Ho", 0.5008, 0.1877, 0.6467], ["Ho", 0.7349, 0.2165, 0.8118], ["O", 0.1564, 0.3481, 0.6799], ["O", 0.3617, 0.269, 0.791], ["O", 0.9753, 0.0675, 0.6716], ["N", 0.9986, 0.5314, 0.9575], ["Ho", 0.8464, 0.9933, 0.9347], ["O", 0.465, 0.0593, 0.7205], ["N", 0.2506, 0.8706, 0.9612], ["N", 0.644, 0.3588, 0.6786], ["O", 0.8378, 0.684, 0.8657], ["Ho", 0.4999, 0.9992, 0.9365], ["O", 0.6763, 0.995, 0.7189], ["Ho", 0.57, 0.4062, 0.8113], ["Zr", 0.6368, 0.6303, 0.8723], ["O", 0.1508, 0.2869, 0.851], ["O", 0.804, 0.9239, 0.7694], ["Ho", 0.0803, 0.0771, 0.865], ["Zr", 0.6723, 0.9531, 0.8752], ["Ho", 0.2847, 0.0481, 0.8154], ["O", 0.5095, 0.5208, 0.9047], ["Zr", 0.2216, 0.7641, 0.76], ["O", 0.6334, 0.8137, 0.6162], ["O", 0.657, 0.4116, 0.7402], ["Ho", 0.9862, 0.654, 0.8209], ["O", 0.6882, 0.8143, 0.9025], ["O", 0.0, 0.7091, 0.7448], ["O", 0.7996, 0.1248, 0.6213], ["O", 0.3285, 0.1884, 0.9596], ["O", 0.4962, 0.9516, 0.861], ["O", 0.9946, 0.0178, 0.618], ["O", 0.2478, 0.7091, 0.7203], ["O", 0.8905, 0.3081, 0.6704], ["Zr", 0.1472, 0.018, 0.6391], ["Ho", 0.8383, 0.3233, 0.9358], ["Ho", 0.1389, 0.259, 0.8075], ["O", 0.2404, 0.8265, 0.8311], ["O", 0.0868, 0.6114, 0.7841], ["Ho", 0.8651, 0.4842, 0.7601], ["O", 0.8675, 0.7407, 0.8002], ["Ho", 0.6351, 0.9731, 0.7638], ["O", 0.6496, 0.8527, 0.6706], ["O", 0.6533, 0.9839, 0.8094], ["O", 0.3858, 0.7973, 0.6559], ["O", 0.3244, 0.6383, 0.9613], ["Ho", 0.4527, 0.1901, 0.7521], ["Ho", 0.174, 0.0051, 0.9363], ["N", 0.5566, 0.5317, 0.9612], ["Ho", 0.5621, 0.2294, 0.871], ["Ho", 0.9754, 0.3303, 0.8606], ["O", 0.5681, 0.4339, 0.8538], ["Ho", 0.4493, 0.8203, 0.8233], ["O", 0.2427, 0.9553, 0.7704], ["O", 0.3831, 0.8019, 0.915], ["O", 0.7432, 0.2153, 0.8583], ["O", 0.3896, 0.2986, 0.7211], ["O", 0.9959, 0.536, 0.8541], ["Ho", 0.9963, 0.7672, 0.7024], ["O", 0.8587, 0.0288, 0.8572], ["Ho", 0.9166, 0.5725, 0.8917], ["O", 0.3232, 0.1737, 0.6171], ["Zr", 0.5808, 0.456, 0.7042], ["O", 0.6655, 0.3248, 0.6187], ["Zr", 0.5904, 0.9407, 0.6397], ["O", 0.8141, 0.6449, 0.6235], ["O", 0.8647, 0.1695, 0.9611], ["O", 0.6536, 0.8604, 0.9611], ["Zr", 0.9695, 0.211, 0.6477], ["O", 0.7697, 0.6902, 0.6937], ["Ho", 0.2895, 0.8875, 0.8781], ["O", 0.6537, 0.181, 0.7663], ["O", 0.4905, 0.51, 0.6193], ["O", 0.9929, 0.9651, 0.9626], ["O", 0.9129, 0.3736, 0.7283], ["O", 0.7033, 0.3877, 0.906], ["Ho", 0.3261, 0.3814, 0.6479], ["O", 0.1413, 0.8856, 0.6685], ["Ho", 0.9951, 0.8995, 0.7674], ["Ho", 0.8056, 0.8935, 0.8169], ["O", 0.5868, 0.072, 0.6699], ["O", 0.111, 0.7672, 0.9078], ["O", 0.784, 0.4442, 0.8027], ["O", 0.2889, 0.1784, 0.6662], ["O", 0.0407, 0.0481, 0.909], ["Ho", 0.8117, 0.9194, 0.7035], ["O", 0.9584, 0.2842, 0.8122], ["O", 0.489, 0.0165, 0.6164], ["O", 0.6345, 0.2662, 0.9608], ["O", 0.1683, 0.8754, 0.6151], ["N", 0.0204, 0.9691, 0.722], ["Ho", 0.6548, 0.6751, 0.6479], ["O", 0.2736, 0.0638, 0.861], ["O", 0.6982, 0.0661, 0.9126], ["O", 0.9822, 0.4108, 0.9024], ["O", 0.0141, 0.602, 0.6762], ["Ho", 0.5108, 0.6705, 0.9351], ["Ho", 0.8321, 0.4667, 0.6468], ["Ho", 0.7046, 0.2195, 0.7068], ["O", 0.4152, 0.0881, 0.909], ["Ho", 0.1727, 0.7309, 0.6445], ["O", 0.4865, 0.5241, 0.6764], ["Ho", 0.0757, 0.4751, 0.6996], ["Ho", 0.4565, 0.8835, 0.6992], ["Zr", 0.1876, 0.6894, 0.9403], ["Ho", 0.175, 0.1718, 0.7032], ["Ho", 0.5233, 0.3615, 0.9346]]}, "structure_after_r2scan": {"lattice_angstrom": [[9.567, 5.524, 0.0], [-9.567, 5.524, 0.0], [0.0, 0.0, 48.325]], "sites_fractional": [["Ga", 0.9999, 0.5016, 0.583], ["Ga", 0.1651, 0.8395, 0.578], ["Ga", 0.9949, 0.9995, 0.5808], ["Ga", 0.1581, 0.3282, 0.5826], ["Ga", 0.3329, 0.6665, 0.5733], ["Ga", 0.3332, 0.1695, 0.5794], ["Ga", 0.5005, 0.5008, 0.5824], ["Ga", 0.6653, 0.8294, 0.5797], ["Ga", 0.4956, 0.0041, 0.5794], ["Ga", 0.6663, 0.3323, 0.5815], ["Ga", 0.8295, 0.6621, 0.5854], ["Ga", 0.8246, 0.1599, 0.583], ["N", 0.1657, 0.6688, 0.5674], ["N", 0.332, 0.0034, 0.5655], ["N", 0.1636, 0.1674, 0.5673], ["N", 0.3283, 0.4957, 0.5682], ["N", 0.499, 0.8354, 0.5668], ["N", 0.5012, 0.3362, 0.5676], ["N", 0.6666, 0.6637, 0.5679], ["N", 0.8293, 0.9989, 0.5674], ["N", 0.6661, 0.1666, 0.5671], ["N", 0.8341, 0.5011, 0.5687], ["N", 0.9917, 0.8298, 0.568], ["N", 0.9935, 0.3308, 0.5693], ["Ga", 0.1643, 0.6664, 0.5263], ["Ga", 0.3337, 0.0011, 0.526], ["Ga", 0.1661, 0.1667, 0.5272], ["Ga", 0.3328, 0.4967, 0.5268], ["Ga", 0.5019, 0.8357, 0.5261], ["Ga", 0.501, 0.334, 0.5273], ["Ga", 0.6677, 0.6657, 0.5277], ["Ga", 0.8334, 0.0008, 0.5272], ["Ga", 0.6679, 0.1677, 0.5272], ["Ga", 0.8333, 0.5009, 0.5282], ["Ga", 0.9966, 0.8321, 0.5275], ["Ga", 0.9985, 0.3326, 0.5282], ["N", 0.0, 0.5, 0.5136], ["N", 0.1667, 0.8333, 0.5136], ["N", 0.0, 0.0, 0.5136], ["N", 0.1667, 0.3333, 0.5136], ["N", 0.3333, 0.6667, 0.5136], ["N", 0.3333, 0.1667, 0.5136], ["N", 0.5, 0.5, 0.5136], ["N", 0.6667, 0.8333, 0.5136], ["N", 0.5, 0.0, 0.5136], ["N", 0.6667, 0.3333, 0.5136], ["N", 0.8333, 0.6667, 0.5136], ["N", 0.8333, 0.1667, 0.5136], ["Ga", 0.0, 0.5, 0.4731], ["Ga", 0.1667, 0.8333, 0.4731], ["Ga", 0.0, 0.0, 0.4731], ["Ga", 0.1667, 0.3333, 0.4731], ["Ga", 0.3333, 0.6667, 0.4731], ["Ga", 0.3333, 0.1667, 0.4731], ["Ga", 0.5, 0.5, 0.4731], ["Ga", 0.6667, 0.8333, 0.4731], ["Ga", 0.5, 0.0, 0.4731], ["Ga", 0.6667, 0.3333, 0.4731], ["Ga", 0.8333, 0.6667, 0.4731], ["Ga", 0.8333, 0.1667, 0.4731], ["N", 0.1667, 0.6667, 0.4599], ["N", 0.3333, 1.0, 0.4599], ["N", 0.1667, 0.1667, 0.4599], ["N", 0.3333, 0.5, 0.4599], ["N", 0.5, 0.8333, 0.4599], ["N", 0.5, 0.3333, 0.4599], ["N", 0.6667, 0.6667, 0.4599], ["N", 0.8333, 1.0, 0.4599], ["N", 0.6667, 0.1667, 0.4599], ["N", 0.8333, 0.5, 0.4599], ["N", 0.0, 0.8333, 0.4599], ["N", 1.0, 0.3333, 0.4599], ["Ga", 0.1667, 0.6667, 0.4194], ["Ga", 0.3333, 1.0, 0.4194], ["Ga", 0.1667, 0.1667, 0.4194], ["Ga", 0.3333, 0.5, 0.4194], ["Ga", 0.5, 0.8333, 0.4194], ["Ga", 0.5, 0.3333, 0.4194], ["Ga", 0.6667, 0.6667, 0.4194], ["Ga", 0.8333, 1.0, 0.4194], ["Ga", 0.6667, 0.1667, 0.4194], ["Ga", 0.8333, 0.5, 0.4194], ["Ga", 0.0, 0.8333, 0.4194], ["Ga", 1.0, 0.3333, 0.4194], ["N", 0.0, 0.5, 0.4061], ["N", 0.1667, 0.8333, 0.4061], ["N", 0.0, 0.0, 0.4061], ["N", 0.1667, 0.3333, 0.4061], ["N", 0.3333, 0.6667, 0.4061], ["N", 0.3333, 0.1667, 0.4061], ["N", 0.5, 0.5, 0.4061], ["N", 0.6667, 0.8333, 0.4061], ["N", 0.5, 0.0, 0.4061], ["N", 0.6667, 0.3333, 0.4061], ["N", 0.8333, 0.6667, 0.4061], ["N", 0.8333, 0.1667, 0.4061], ["Ga", 0.0, 0.5, 0.3656], ["Ga", 0.1667, 0.8333, 0.3656], ["Ga", 0.0, 0.0, 0.3656], ["Ga", 0.1667, 0.3333, 0.3656], ["Ga", 0.3333, 0.6667, 0.3656], ["Ga", 0.3333, 0.1667, 0.3656], ["Ga", 0.5, 0.5, 0.3656], ["Ga", 0.6667, 0.8333, 0.3656], ["Ga", 0.5, 0.0, 0.3656], ["Ga", 0.6667, 0.3333, 0.3656], ["Ga", 0.8333, 0.6667, 0.3656], ["Ga", 0.8333, 0.1667, 0.3656], ["N", 0.1667, 0.6667, 0.3524], ["N", 0.3333, 1.0, 0.3524], ["N", 0.1667, 0.1667, 0.3524], ["N", 0.3333, 0.5, 0.3524], ["N", 0.5, 0.8333, 0.3524], ["N", 0.5, 0.3333, 0.3524], ["N", 0.6667, 0.6667, 0.3524], ["N", 0.8333, 1.0, 0.3524], ["N", 0.6667, 0.1667, 0.3524], ["N", 0.8333, 0.5, 0.3524], ["N", 0.0, 0.8333, 0.3524], ["N", 1.0, 0.3333, 0.3524], ["H", 0.3333, 1.0, 0.3313], ["H", 0.1667, 0.1667, 0.3313], ["H", 0.3333, 0.5, 0.3313], ["H", 0.5, 0.8333, 0.3313], ["H", 0.6667, 0.6667, 0.3313], ["H", 0.6667, 0.1667, 0.3313], ["H", 0.8333, 0.5, 0.3313], ["H", 0.0, 0.8333, 0.3313], ["H", 1.0, 0.3333, 0.3313], ["Ga", 0.0006, 0.5044, 0.9953], ["Ga", 0.1777, 0.8344, 0.9971], ["Ga", 0.9989, 0.992, 0.9995], ["Ga", 0.1678, 0.333, 0.0058], ["Ga", 0.3307, 0.6586, 0.9987], ["Ga", 0.3373, 0.1738, 0.9975], ["Ga", 0.5117, 0.5027, 0.9974], ["Ga", 0.6673, 0.8351, 0.9984], ["Ga", 0.4987, 0.9987, 0.0075], ["Ga", 0.662, 0.323, 0.9975], ["Ga", 0.8288, 0.6613, 0.0032], ["Ga", 0.8407, 0.1632, 0.9983], ["N", 0.1684, 0.6649, 0.0127], ["N", 0.3348, 0.0067, 0.0137], ["N", 0.166, 0.1633, 0.0127], ["N", 0.3392, 0.4973, 0.013], ["N", 0.497, 0.8287, 0.013], ["N", 0.5027, 0.3319, 0.0129], ["N", 0.6703, 0.6737, 0.0142], ["N", 0.8356, 0.9973, 0.0132], ["N", 0.6727, 0.1629, 0.0133], ["N", 0.8286, 0.4929, 0.0119], ["N", 0.0041, 0.8264, 0.0124], ["N", 0.0011, 0.3361, 0.0125], ["Ga", 0.1664, 0.6663, 0.0526], ["Ga", 0.3312, 0.001, 0.054], ["Ga", 0.1668, 0.1649, 0.0537], ["Ga", 0.3359, 0.5011, 0.0537], ["Ga", 0.4996, 0.8306, 0.054], ["Ga", 0.5004, 0.3332, 0.0528], ["Ga", 0.6667, 0.6678, 0.0539], ["Ga", 0.8334, 0.9995, 0.0531], ["Ga", 0.6694, 0.1685, 0.0539], ["Ga", 0.8329, 0.4982, 0.0529], ["Ga", 0.0011, 0.8323, 0.0532], ["Ga", 0.9988, 0.3345, 0.0533], ["N", 0.0, 0.5, 0.067], ["N", 0.1667, 0.8333, 0.067], ["N", 0.0, 0.0, 0.067], ["N", 0.1667, 0.3333, 0.067], ["N", 0.3333, 0.6667, 0.067], ["N", 0.3333, 0.1667, 0.067], ["N", 0.5, 0.5, 0.067], ["N", 0.6667, 0.8333, 0.067], ["N", 0.5, 0.0, 0.067], ["N", 0.6667, 0.3333, 0.067], ["N", 0.8333, 0.6667, 0.067], ["N", 0.8333, 0.1667, 0.067], ["Ga", 0.0, 0.5, 0.1075], ["Ga", 0.1667, 0.8333, 0.1075], ["Ga", 0.0, 0.0, 0.1075], ["Ga", 0.1667, 0.3333, 0.1075], ["Ga", 0.3333, 0.6667, 0.1075], ["Ga", 0.3333, 0.1667, 0.1075], ["Ga", 0.5, 0.5, 0.1075], ["Ga", 0.6667, 0.8333, 0.1075], ["Ga", 0.5, 0.0, 0.1075], ["Ga", 0.6667, 0.3333, 0.1075], ["Ga", 0.8333, 0.6667, 0.1075], ["Ga", 0.8333, 0.1667, 0.1075], ["N", 0.1667, 0.6667, 0.1207], ["N", 0.3333, 1.0, 0.1207], ["N", 0.1667, 0.1667, 0.1207], ["N", 0.3333, 0.5, 0.1207], ["N", 0.5, 0.8333, 0.1207], ["N", 0.5, 0.3333, 0.1207], ["N", 0.6667, 0.6667, 0.1207], ["N", 0.8333, 1.0, 0.1207], ["N", 0.6667, 0.1667, 0.1207], ["N", 0.8333, 0.5, 0.1207], ["N", 0.0, 0.8333, 0.1207], ["N", 1.0, 0.3333, 0.1207], ["Ga", 0.1667, 0.6667, 0.1612], ["Ga", 0.3333, 1.0, 0.1612], ["Ga", 0.1667, 0.1667, 0.1612], ["Ga", 0.3333, 0.5, 0.1612], ["Ga", 0.5, 0.8333, 0.1612], ["Ga", 0.5, 0.3333, 0.1612], ["Ga", 0.6667, 0.6667, 0.1612], ["Ga", 0.8333, 1.0, 0.1612], ["Ga", 0.6667, 0.1667, 0.1612], ["Ga", 0.8333, 0.5, 0.1612], ["Ga", 0.0, 0.8333, 0.1612], ["Ga", 1.0, 0.3333, 0.1612], ["N", 0.0, 0.5, 0.1745], ["N", 0.1667, 0.8333, 0.1745], ["N", 0.0, 0.0, 0.1745], ["N", 0.1667, 0.3333, 0.1745], ["N", 0.3333, 0.6667, 0.1745], ["N", 0.3333, 0.1667, 0.1745], ["N", 0.5, 0.5, 0.1745], ["N", 0.6667, 0.8333, 0.1745], ["N", 0.5, 0.0, 0.1745], ["N", 0.6667, 0.3333, 0.1745], ["N", 0.8333, 0.6667, 0.1745], ["N", 0.8333, 0.1667, 0.1745], ["Ga", 0.0, 0.5, 0.215], ["Ga", 0.1667, 0.8333, 0.215], ["Ga", 0.0, 0.0, 0.215], ["Ga", 0.1667, 0.3333, 0.215], ["Ga", 0.3333, 0.6667, 0.215], ["Ga", 0.3333, 0.1667, 0.215], ["Ga", 0.5, 0.5, 0.215], ["Ga", 0.6667, 0.8333, 0.215], ["Ga", 0.5, 0.0, 0.215], ["Ga", 0.6667, 0.3333, 0.215], ["Ga", 0.8333, 0.6667, 0.215], ["Ga", 0.8333, 0.1667, 0.215], ["N", 0.1667, 0.6667, 0.2282], ["N", 0.3333, 1.0, 0.2282], ["N", 0.1667, 0.1667, 0.2282], ["N", 0.3333, 0.5, 0.2282], ["N", 0.5, 0.8333, 0.2282], ["N", 0.5, 0.3333, 0.2282], ["N", 0.6667, 0.6667, 0.2282], ["N", 0.8333, 1.0, 0.2282], ["N", 0.6667, 0.1667, 0.2282], ["N", 0.8333, 0.5, 0.2282], ["N", 0.0, 0.8333, 0.2282], ["N", 1.0, 0.3333, 0.2282], ["H", 0.3333, 1.0, 0.2493], ["H", 0.1667, 0.1667, 0.2493], ["H", 0.3333, 0.5, 0.2493], ["H", 0.5, 0.8333, 0.2493], ["H", 0.6667, 0.6667, 0.2493], ["H", 0.6667, 0.1667, 0.2493], ["H", 0.8333, 0.5, 0.2493], ["H", 0.0, 0.8333, 0.2493], ["H", 1.0, 0.3333, 0.2493], ["O", 0.0246, 0.5329, 0.6204], ["N", 0.0639, 0.0185, 0.8133], ["O", 0.4095, 0.7951, 0.7768], ["O", 0.1424, 0.3206, 0.6212], ["O", 0.5202, 0.1827, 0.8252], ["N", 0.5969, 0.7461, 0.8462], ["Ho", 0.5067, 0.1833, 0.647], ["Ho", 0.7294, 0.2007, 0.8112], ["O", 0.1566, 0.346, 0.6796], ["O", 0.3585, 0.251, 0.7921], ["O", 0.9628, 0.0693, 0.6738], ["N", 0.9983, 0.5189, 0.957], ["Ho", 0.846, 0.9864, 0.9341], ["O", 0.4628, 0.0555, 0.719], ["N", 0.2422, 0.8642, 0.9601], ["N", 0.6423, 0.3521, 0.6783], ["O", 0.8411, 0.6755, 0.8657], ["Ho", 0.4988, 0.9884, 0.9353], ["O", 0.6727, 0.9879, 0.72], ["Ho", 0.5659, 0.385, 0.8125], ["Zr", 0.6399, 0.6218, 0.8724], ["O", 0.1444, 0.2656, 0.8506], ["O", 0.8006, 0.9087, 0.7702], ["Ho", 0.0756, 0.0583, 0.8645], ["Zr", 0.6728, 0.9465, 0.8745], ["Ho", 0.2816, 0.0337, 0.8156], ["O", 0.5143, 0.515, 0.9054], ["Zr", 0.2199, 0.7532, 0.7602], ["O", 0.64, 0.8125, 0.617], ["O", 0.655, 0.3847, 0.7383], ["Ho", 0.9881, 0.6444, 0.8209], ["O", 0.6882, 0.8086, 0.9028], ["O", 0.9998, 0.7029, 0.7443], ["O", 0.8054, 0.126, 0.6216], ["O", 0.3311, 0.1923, 0.9595], ["O", 0.4906, 0.9362, 0.8612], ["O", 0.0007, 0.0144, 0.6188], ["O", 0.2509, 0.7028, 0.7206], ["O", 0.8939, 0.3137, 0.6709], ["Zr", 0.1554, 0.0137, 0.6385], ["Ho", 0.8356, 0.3112, 0.9354], ["Ho", 0.1328, 0.2376, 0.8075], ["O", 0.2321, 0.808, 0.8319], ["O", 0.0804, 0.6006, 0.7839], ["Ho", 0.8651, 0.4844, 0.7601], ["O", 0.8666, 0.725, 0.7993], ["Ho", 0.6289, 0.9537, 0.7648], ["O", 0.6434, 0.8425, 0.6718], ["O", 0.6505, 0.9687, 0.81], ["O", 0.3872, 0.798, 0.6563], ["O", 0.3265, 0.6336, 0.9611], ["Ho", 0.4474, 0.1745, 0.7522], ["Ho", 0.1797, 0.0111, 0.9365], ["N", 0.5695, 0.5332, 0.9614], ["Ho", 0.5596, 0.2129, 0.8715], ["Ho", 0.9659, 0.304, 0.8596], ["O", 0.5737, 0.4222, 0.8549], ["Ho", 0.4487, 0.8079, 0.824], ["O", 0.2429, 0.9434, 0.771], ["O", 0.3836, 0.7939, 0.9153], ["O", 0.7347, 0.1883, 0.8582], ["O", 0.3852, 0.2893, 0.7216], ["O", 0.9746, 0.503, 0.8515], ["Ho", 0.9967, 0.7663, 0.7024], ["O", 0.8588, 0.0172, 0.8571], ["Ho", 0.9107, 0.5482, 0.8894], ["O", 0.3319, 0.1717, 0.6174], ["Zr", 0.5764, 0.4434, 0.7045], ["O", 0.6695, 0.322, 0.6192], ["Zr", 0.5957, 0.9384, 0.6407], ["O", 0.8122, 0.6402, 0.6239], ["O", 0.8661, 0.1627, 0.961], ["O", 0.6545, 0.8558, 0.9609], ["Zr", 0.973, 0.2156, 0.649], ["O", 0.7733, 0.6889, 0.6931], ["Ho", 0.2849, 0.8726, 0.8778], ["O", 0.6333, 0.1524, 0.7679], ["O", 0.4898, 0.5087, 0.6198], ["O", 0.998, 0.9684, 0.9624], ["O", 0.9114, 0.3703, 0.729], ["O", 0.7002, 0.3719, 0.906], ["Ho", 0.3275, 0.3758, 0.6484], ["O", 0.1411, 0.8806, 0.6682], ["Ho", 0.9934, 0.8874, 0.7674], ["Ho", 0.806, 0.8804, 0.8165], ["O", 0.5947, 0.0715, 0.6704], ["O", 0.1065, 0.733, 0.9051], ["O", 0.7748, 0.4243, 0.8014], ["O", 0.2856, 0.1728, 0.6662], ["O", 0.0377, 0.034, 0.9086], ["Ho", 0.811, 0.916, 0.704], ["O", 0.9491, 0.2567, 0.812], ["O", 0.4934, 0.0125, 0.6169], ["O", 0.6364, 0.2638, 0.961], ["O", 0.1746, 0.8691, 0.6153], ["N", 0.0212, 0.9641, 0.7224], ["Ho", 0.6539, 0.6696, 0.649], ["O", 0.2667, 0.045, 0.861], ["O", 0.6971, 0.0582, 0.9129], ["O", 0.9711, 0.3867, 0.9009], ["O", 0.0154, 0.6001, 0.6768], ["Ho", 0.5145, 0.6666, 0.9349], ["Ho", 0.833, 0.4655, 0.6478], ["Ho", 0.7007, 0.2158, 0.7084], ["O", 0.4099, 0.0749, 0.9089], ["Ho", 0.1733, 0.7258, 0.6455], ["O", 0.487, 0.5164, 0.6767], ["Ho", 0.0726, 0.4709, 0.7], ["Ho", 0.4595, 0.8804, 0.6993], ["Zr", 0.1834, 0.68, 0.9397], ["Ho", 0.172, 0.1666, 0.703], ["Ho", 0.5294, 0.3601, 0.9346]]}, "definitions": "The barrier for holes is the channel's valence edge less the insulator's, and that for electrons is the insulator's conduction edge less the channel's. By our own rule, the glass's valence edge passes over one filled level for every 20 anions, which in oxides usually puts it 0.2 to 0.7 eV under the highest, and with nitrogen can put it further. Its conduction edge passes over up to as many empty levels that are spread over fewer than ten atoms.", "notes_on_the_results": {"known_limit": "Against 12 measured cases on GaN and SiC, ten of this method's conduction edges were within about 0.8 eV, as often high as low. MgO's was about 3 eV too low, and that of an oxide of Al and Ti 1.5 eV too high. So a change in the barrier for electrons between insulators was no better than predicting none. Where our DFT code holds a lanthanide's 4f shell in the core, it uses pslibrary's PAW files with an added f projector. That projector was set by agreement with VASP, so a repeat in VASP isn't wholly independent. "}, "run_times": ["r²SCAN and HSE06 on the channel's crystal in our DFT code (4 atoms): 11 s on 16 vCPUs (Intel Xeon).", "melt, quench and vibrations of the glass with PET-MAD, 6 runs (101 atoms): 1,975 to 2,127 s each on 4 vCPUs (AMD EPYC).", "r²SCAN relaxation of the glass in our DFT code, 6 runs (101 atoms): 141 to 811 s each on 16 vCPUs (AMD EPYC, Intel Xeon).", "levels of the glass in our DFT code, once with HSE06 and twice with dielectric-dependent PBE0, 6 runs (101 atoms): 231 to 613 s each on 16 vCPUs (AMD EPYC, Intel Xeon).", "melt and quench of the insulator on the channel with PET-MAD, 10 runs (280 atoms): 1,167 to 1,548 s each on 16 vCPUs (AMD EPYC, Intel Xeon).", "r²SCAN relaxation of the stack in our DFT code, 10 runs (370 atoms): 350 to 778 s each on 16 vCPUs (AMD EPYC, Intel Xeon)."]}